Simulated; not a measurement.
{"formula": "CoP3", "space_group": "Im-3", "property": "an error bar on a formation energy", "method": {"name": "BEEF-vdW's ensemble, starting from the crystal as relaxed in r²SCAN", "program": "VASP 6.6.1", "settings": {"compare": "elements"}, "run_in": "BEEF-vdW", "as_run": ["Energies in BEEF-vdW, by VASP. Each spread is one standard deviation over its ensemble of functionals, with the structures and densities held.", "The crystal was relaxed again in BEEF-vdW, without spin, as its ground state had no moments, and its volume grew by 2.0%."], "by_quantity": ["formation energy: BEEF-vdW, with its ensemble's spread"], "in_general": "The crystal, its elements and competing phases are relaxed in BEEF-vdW, a trained functional with an ensemble of variants (Wellendorff et al., 2012). Of our 124 nonmagnetic compounds, 65% had a measured enthalpy within one spread. BEEF-vdW's formation enthalpies were 0.18 eV per atom too shallow for insulators, 0.12 for carbides, nitrides and borides, and about right for intermetallics. The spread misses errors that all variants share, as in NiO. VASP gives the energies, their parts, forces and stresses, and ASE makes the ensemble's members from the parts. Our own scripts step the structures to their minima, take differences between phases, and work out the members' spread and shares."}, "notes": ["Energies in BEEF-vdW, by VASP. Each spread is one standard deviation over its ensemble of functionals, with the structures and densities held.", "It wasn't set against any competing phase."], "structure": {"cell": {"a": 7.69}, "sites": [["Co", "8c", 0.25, 0.25, 0.25], ["P", "24g", 0, 0.1455, 0.3479]], "relaxed_in": "r²SCAN", "starting_structure": "a measured one from the Crystallography Open Database"}, "values": {"formation_energy_in_BEEF-vdW_in_eV_per_atom": -0.442, "spread_of_the_formation_energy_over_BEEF-vdW's_ensemble_in_eV_per_atom": 0.111}, "notes_on_the_results": {"notes": ["The crystal was relaxed again in BEEF-vdW, without spin, as its ground state had no moments, and its volume grew by 2.0%.", "Formation energy: −0.442 eV per atom, with a spread of 0.111, from ferromagnetic hcp Co (space group P6_3/mmc) and black P (space group Cmce; measured enthalpies start from red P or else from white P, which lies higher)."], "on_the_method": {"uncertainty_of_the_calculation": {"formation energy": "0.11 eV per atom"}}}, "run_times": {"this_calculation": ["VASP, BEEF-vdW single point, 2 runs (16 atoms): 17 s (3×3×3 k-mesh, light settings) and 88 s (6×6×6 k-mesh) on 32 vCPUs (AMD EPYC).", "The learned potential PET-OMat, finite-difference Hessian to precondition DFT's relaxation (16 atoms): 9 s on 4 vCPUs (Intel Xeon).", "VASP, BEEF-vdW relaxation (16 atoms, 5×5×5 k-mesh, 3 steps): 1.9 min on 32 vCPUs (Intel Xeon).", "VASP, BEEF-vdW single point with its error ensemble (16 atoms, 6×6×6 k-mesh): 81 s on 32 vCPUs (AMD EPYC).", "VASP, BEEF-vdW single point with its error ensemble, 2 runs: 27 s (4 atoms, 216 k-points) and 63 s (2 atoms, 5,733 k-points, spin-polarised) on 16 vCPUs (AMD EPYC).", "Together these used 3.0 vCPU-hours."]}}